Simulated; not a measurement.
{"formula": "MgAg2Ga3", "space_group": "Pmc2_1", "property": "electric field gradients and quadrupole couplings", "method": {"name": "r²SCAN", "program": "dft", "known_error": "In our tests on 74 crystals, 83 quadrupole couplings of various elements lay typically 10% from the measured ones, and within 25% four times in five, though small ones can be far off."}, "notes": ["The gradients are for atoms at rest. Vzz is the tensor's principal value of largest size. A coupling is the size of eQVzz/h, for the isotope's tabulated quadrupole moment Q (Stone, IAEA, INDC(NDS)-0833, 2021). A site's number counts its element's sites in the structure's order."], "caution": "Some of these results are doubtful; see the notes after them.", "structure": {"cell": {"a": 4.433, "b": 9.329, "c": 5.139}, "sites": [["Mg", "2a", 0, 0.0961, 0], ["Ag", "2a", 0, 0.2329, 0.4947], ["Ag", "2b", 0.5, 0.4148, 0.6669], ["Ga", "2a", 0, 0.4274, 0.9915], ["Ga", "2b", 0.5, 0.0891, 0.6441], ["Ga", "2b", 0.5, 0.2715, 0.1738]], "relaxed_in": "r²SCAN", "starting_structure": "a calculated one from the Alexandria database"}, "values": {"sites": {"Mg": {"Vzz_1e21_V_per_m2": 0.32, "asymmetry": 0.76, "isotope": "25Mg", "quadrupole_coupling_size_MHz": 1.53, "highest_NQR_line_MHz": 0.42}, "Ag1": {"Vzz_1e21_V_per_m2": -4.03, "asymmetry": 0.92}, "Ag2": {"Vzz_1e21_V_per_m2": 1.05, "asymmetry": 0.43}, "Ga1": {"Vzz_1e21_V_per_m2": -3.14, "asymmetry": 0.91, "Vzz_axis": "along a", "isotope": "69Ga", "quadrupole_coupling_size_MHz": 13.0, "highest_NQR_line_MHz": 7.33}, "Ga2": {"Vzz_1e21_V_per_m2": -7.13, "asymmetry": 0.34, "Vzz_axis": "along a", "isotope": "69Ga", "quadrupole_coupling_size_MHz": 29.5, "highest_NQR_line_MHz": 15.0}, "Ga3": {"Vzz_1e21_V_per_m2": -3.42, "asymmetry": 0.94, "Vzz_axis": "along a", "isotope": "69Ga", "quadrupole_coupling_size_MHz": 14.1, "highest_NQR_line_MHz": 8.04}}}, "ground_state": {"method": "r²SCAN", "program": "dft", "energy_above_hull_meV_per_atom": 94, "magnetic_order": "none"}, "notes_on_the_results": {"notes": ["By Löwdin's projections, Ga1's p orbital along the axis of Vzz holds 0.80 electrons, and the two across it 0.76 each on average; Ga2's p orbital along the axis of Vzz holds 1.10 electrons, and the two across it 0.74 each on average; Ga3's p orbital along the axis of Vzz holds 0.87 electrons, and the two across it 0.76 each on average. These counts move charge from anions to cations, so they compare only between sites with like neighbours, and to about 0.03 electron. In our tests such counts followed large changes of a gradient, but not always those of about 10%.", "At Mg, Ag1 and Ag2, a coarser mesh of k-points may change the gradient by up to a quarter, or by 0.04 × 10²¹ V/m² where it is small.", "Where the asymmetry is near 1, Vzz's sign and axis say little."]}, "run_times": {"this_property": ["r²SCAN single point with electric field gradients, 2 runs (12 atoms): 19 s (432 k-points) and 27 s (880 k-points) on 16 vCPUs (Intel Xeon).", "r²SCAN single point (12 atoms, 432 k-points): 28 s on 16 vCPUs (Intel Xeon).", "Together these used 20 vCPU-minutes."]}}